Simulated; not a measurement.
{"title": "Electromigration: the electrons' wind on dissolved Si as it jumps into a vacancy of Cu", "method": "Plane-wave PAW DFT, at 570 eV with a Fermi–Dirac smearing of 0.1 eV and no spin–orbit coupling, in a cell of 64 sites at the cold lattice. r²SCAN relaxed this named jump's ends, from shaken starts, and its path, by a nudged elastic band of five images, and searched its start and top for lower electronic states. Other routes through the crystal weren't searched here. On a spline through that band, and with no further relaxation, 9 images (half of them by symmetry) gave self-consistent Hamiltonians on 5×5×5 k-points, which the program projected on s, p and d orbitals on 2×2×2. The highest energy is that of a parabola through the top three. The wind is from our own script, and not from that program. It sets each Hamiltonian into the infinite crystal, solves for the scattered waves at the Fermi level (broadened by 0.06 eV) to all orders, fills them as a current would with one relaxation time for all, and sums their work on the atom and its yielding neighbours. Between images it interpolates the Hamiltonians by a cubic, and takes more points of that wherever the force peaks. PBEsol, RPBE and LAK take the same path, scaled to each one's own volume of the crystal, and start from the same spin state. This is a jump in the bulk, whereas atoms in a thin line mostly move along its boundaries and faces. LAK's energies aren't given.", "our tests": "From cells of 64 sites to ones of 108 or 125, r²SCAN's K changed by 1 to 11% for the own atoms of Al, Cu and Mo, by 9 µΩ·cm (over half of a value near zero) for Rh's, and by 40% for Ni in NiAl. From about 100 sites to twice as many, it changed by 7% for that jump and by 4% for one of Al in CuAl2. Twice as many images changed it by 2% or less for Mn in Cu and Nb in Al3Nb, by 3 and 12 µΩ·cm (17% and nearly all, of values near zero) for Ir in IrAl and Rh in RhSi, and by 6 to 48% for Co in Cu, Rh, Ir, W and Co2Si, whose electronic state seems to switch on the way. A band of 11 images changed it by at most 5% in five crooked jumps, and twice the broadening raised Mo's by 11%. On unrelaxed jumps in PBEsol, a rough second route through the program's own linear response gave the force at the top within about 15% in Cu and Al and 35% in Mo. The single relaxation time is untested, and matters most where electrons and holes nearly cancel.", "lab check": "This method missed its lab check. Against 14 firmly measured effective charges times resistivities, nearly all in noble or simple metals, the main method had the wrong sign in 1 (sodium, whose cold cell distorted), and erred by a factor of 1.7 on average, with a wrong sign counted as tenfold. Against 14 less certain ones it had the wrong sign in 4, and the factor was 3.3. In transition metals its sign was wrong in 3 of 4. Most measurements include the direct force, and laboratories differ severalfold. We found none for Ru, Mo, Rh, Ir, W or a compound.", "host": {"formula": "Cu", "structure": "fcc", "space group": "Fm-3m (225)", "a, b and c in r²SCAN, Å": [3.576, 3.576, 3.576]}, "jump": {"sites": "from the Cu site to another", "length, Å": 2.53, "in units of a, b and c": [0.0, 0.5, 0.5]}, "result": {"about": "K is the current's work over the whole jump, divided by the jump's length, the charge e and the current density. It's negative where the atom is pushed along the electrons' flow, towards the anode, and K over the metal's resistivity is the wind's part of this jump's effective charge Z*. The field's direct force isn't in it. An element's measured Z* combines all the jumps that carry it through the crystal, and a solute's also has the flow of vacancies around it.", "the wind's coefficient K, in µΩ·cm, for a current along the jump": {"r²SCAN": -321, "PBEsol": -293, "RPBE": -346, "LAK": -376}, "K with the Fermi level 0.05 eV lower and higher, in r²SCAN": [-319, -323], "direction": "As calculated, with the current along the jump, the wind pushes it along the electrons' flow in each method, and their range is 25% of their mean.", "the size of its mean force at 10 MA/cm², in r²SCAN, eV/µm": 0.32, "the highest energy over the start, with no current, eV": {"r²SCAN": 0.74, "PBEsol": 0.7, "RPBE": 0.62}, "rates": {"about": "The common logarithm of (kT/h) exp(−E/kT), per second, for this jump once the vacancy is there, with the highest energy as E. The prefactor is assumed, so it may be a power of ten or two off. In our tests, larger cells changed such barriers by up to 7%, or by up to about 2.5 powers of ten at 105 °C.", "105 °C": {"r²SCAN": 3.0, "PBEsol": 3.6, "RPBE": 4.6}, "400 °C": {"r²SCAN": 7.6, "PBEsol": 7.9, "RPBE": 8.5}}}, "along the path, in r²SCAN": {"the atom's progress along the jump at each image, Å": [0.0, 0.27, 0.58, 0.92, 1.26, 1.61, 1.95, 2.26, 2.53], "energy at each image, eV": [0.0, 0.11, 0.38, 0.64, 0.74, 0.64, 0.38, 0.11, 0.0], "K in each stretch between images, µΩ·cm": [-287, -311, -335, -346, -346, -335, -311, -287], "its nearest atoms in r²SCAN, Å": {"at the start": ["3 Cu at 2.48", "1 Cu at 2.49", "3 Cu at 2.51", "4 Cu at 2.53"], "at the top": ["4 Cu at 2.29", "2 Cu at 2.71", "2 Cu at 2.72"]}, "the whole defect's resistivity, µΩ·cm per at.%": {"by our script, with Ziman's formula, along the jump": {"at the start": 5.42, "at the middle image": 6.94}, "at the start, as a mean over directions": {"by that formula": 4.86, "by the program's own solver, in r²SCAN": 4.5}}}, "series": ["The electrons' wind on dissolved Si in conductors for wiring", "The electrons' wind on atoms that jump 2.53 Å into a vacancy of Cu"], "structures, in r²SCAN": {"crystal": {"primitive vectors, Å": [[0.0, 1.7879, 1.7879], [1.7879, 0.0, 1.7879], [1.7879, 1.7879, 0.0]], "atoms, Å": ["Cu 0 0 0"], "supercell, in primitive vectors": [[4, 0, 0], [0, 4, 0], [0, 0, 4]]}, "the jump's two sites, Å": [[0.0, 0.0, 0.0], [0.0, 1.7879, 1.7879]], "the atom and its nearest at the start, from its first site": ["Si 0.001 0.003 0.002", "Cu 1.738 1.777 0.027", "Cu 1.738 0.025 1.777", "Cu -1.738 1.777 0.028", "Cu -1.739 0.025 1.778", "Cu 0 -1.773 -1.774", "Cu 0 1.781 -1.774", "Cu 0 -1.774 1.781", "Cu -1.79 0.001 -1.786", "Cu 1.79 0.001 -1.787", "Cu -1.79 -1.786 -0.001", "Cu 1.791 -1.787 -0.001", "Cu 0 3.583 0.019", "Cu 0 0.016 3.587", "Cu 3.587 0.006 0.006", "Cu -3.587 0.006 0.007", "Cu 0 -3.59 0.001", "Cu -0.001 0.003 -3.591"], "the atom and its nearest at the top, from its first site": ["Si 0 0.894 0.894", "Cu 1.908 1.788 -0.001", "Cu 1.908 -0.001 1.787", "Cu -1.909 1.789 0.001", "Cu -1.908 0 1.789", "Cu 0.001 -1.69 1.724", "Cu 0 3.478 0.064", "Cu 0 1.724 -1.691", "Cu 0 0.063 3.479", "Cu 1.794 3.553 1.797", "Cu -1.794 -1.765 -0.009", "Cu -1.795 -0.008 -1.766", "Cu 1.794 1.796 3.554", "Cu -1.795 3.554 1.798", "Cu 1.795 -1.766 -0.01", "Cu -1.794 1.797 3.556", "Cu 1.794 -0.009 -1.768", "Cu 0 3.549 3.549", "Cu 0 -1.761 -1.761"]}, "run_times": ["r²SCAN relaxation of the perfect crystal (1 atoms): 4 s on 8 vCPUs (AMD EPYC).", "r²SCAN relaxations and nudged elastic band in the DFT code (63 atoms): 1,403 s on 16 vCPUs (AMD EPYC).", "r²SCAN single points along a jump, with their models in local orbitals, in the DFT code (63 atoms): 564 s on 16 vCPUs (AMD EPYC).", "PBEsol stresses of the perfect crystal, for its volume, in the DFT code (1 atoms): 5 s on 8 vCPUs (AMD EPYC).", "PBEsol single points along a jump, with their models in local orbitals, in the DFT code (63 atoms): 707 s on 16 vCPUs (Intel Xeon).", "RPBE stresses of the perfect crystal, for its volume, in the DFT code (1 atoms): 6 s on 8 vCPUs (AMD EPYC).", "RPBE single points along a jump, with their models in local orbitals, in the DFT code (63 atoms): 563 s on 16 vCPUs (Intel Xeon).", "LAK stresses of the perfect crystal, for its volume, in the DFT code (1 atoms): 6 s on 8 vCPUs (AMD EPYC).", "LAK single points along a jump, with their models in local orbitals, in the DFT code (63 atoms): 1,217 s on 16 vCPUs (Intel Xeon).", "r²SCAN residual resistivity in the DFT code (63 atoms): 67 s on 16 vCPUs (AMD EPYC)."]}